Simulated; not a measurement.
{"material": "amorphous Si₆₈H₃₂ at 1.885 g/cm³", "family": "covalent amorphous films", "design": {"base": "Si", "second": "H", "second_percent": 32, "third": null, "third_percent": 0, "fourth": null, "fourth_percent": 0, "packing": 87}, "nominal_atomic_percent": {"H": 32.0, "Si": 68.0}, "method": "One cell of this glass, which learned potentials quenched from the melt and DFT then relaxed. One cell's values scatter about the glass's. Springs hindered gas molecules from forming while it was hot, and where there is Si they also hinder any O from bonding to C or H. The density is an input. So fast a quench leaves far more dangling bonds than a real film has, and the composition may really crystallise or unmix. VASP then calculated the cells in r²SCAN+rVV10 at one k-point, without spin. A cell counts as relaxed if no force is over 0.15 eV/Å. A learned potential proposes how the ions follow a strain or a field, and directions in which it slides are pinned. That can leave one cell's modulus a fifth too high. The moduli are Voigt's averages, an upper bound. Neighbours are counted within 0.4 Å of the sum of their covalent radii but not across four-membered rings, and their means are over the atoms other than hydrogen. The mean bond length averages each kind of bond's median, and leaves out bonds to hydrogen. The formation energy is from the elements' crystals and molecules, whose runs had their own cutoff and k-meshes, with no correction. The electrons' responses are plain r²SCAN's. The spectrum is of independent electrons on a finer mesh, with the empty bands raised by HSE06's shift. The index is at 633 nm, from ε∞ in a finite field, with that spectrum's dispersion. A defect's absorption can pull a cell's index below √ε∞.", "check_against_measurements": {"summary": "Against measurements on deposited films, at their measured densities, this method's mean error, and its root-mean-square error in a change, were: Young's modulus 15% high and 31% (9 cases, and 4 with no value); index 31% high and 76% (10 cases, and 7 with no value); dielectric constant κ 4% low and 23% (13 cases, and 1 with no value). Over amorphous materials of all sorts, they were 1% high and 2% for 50 bond lengths, and 1% high and 13% for 53 coordination numbers. The index did no better than predicting no change. No formation energy or thermal conductivity was compared.", "properties": {"Young's modulus": {"bar": "missed, with an error in a change of 31%, against a bar of 22% and 143% for predicting no change", "least_change_taken_as_resolved": "37%"}, "dielectric constant κ": {"bar": "missed, with an error in a change of 23%, against a bar of 15% and 40% for predicting no change", "least_change_taken_as_resolved": "27%"}, "mean bond length": {"bar": "missed, with an error in a change of 2.7% among films, against a bar of 2% and 22% for predicting no change", "least_change_taken_as_resolved": "4%"}, "mean coordination number": {"bar": "missed, with an error in a change of 13% (15% among films), against a bar of 10% and 69% for predicting no change", "least_change_taken_as_resolved": "17%"}}, "failed": {"refractive index": "an error in a change of 76%, against a bar of 3.5% and 18% for predicting no change"}}, "caution": "Some of these results are doubtful; see the notes after them.", "atoms_in_the_cell": {"H": 42, "Si": 89}, "density_g_per_cm3": 1.885, "youngs_modulus_gpa": 62.756, "mean_coordination": 3.978, "mean_bond_length_angstrom": 2.357, "formation_energy_ev_per_atom": 0.22, "pressure_gpa": -0.239, "bulk_modulus_gpa": 40.062, "shear_modulus_gpa": 25.327, "failures": [], "structure_from_the_learned_potential": {"cubic_cell_side_angstrom": 13.083, "positions_angstrom": {"H": [[7.88, 11.79, 6.419], [2.032, 12.17, 6.764], [9.454, 10.919, 2.07], [9.033, 12.519, 12.557], [9.61, 1.836, 10.986], [9.646, 12.65, 3.929], [2.689, 9.183, 6.155], [0.212, 10.865, 5.649], [11.934, 4.539, 1.118], [8.817, 2.996, 12.786], [8.438, 7.587, 3.125], [10.921, 3.276, 12.423], [5.591, 7.509, 2.169], [3.834, 4.321, 2.533], [12.0, 0.329, 0.007], [9.178, 10.258, 7.737], [12.77, 1.595, 5.232], [0.077, 1.182, 3.005], [3.093, 1.39, 9.802], [9.597, 4.213, 10.622], [7.086, 1.003, 1.574], [9.493, 0.349, 7.488], [12.622, 11.175, 2.637], [3.531, 11.023, 10.828], [2.094, 3.36, 9.692], [9.925, 11.066, 5.392], [2.161, 12.488, 2.945], [2.264, 1.395, 7.793], [7.375, 7.295, 1.006], [9.672, 2.897, 1.838], [9.59, 5.973, 12.765], [4.274, 12.855, 8.239], [7.02, 5.088, 3.046], [8.885, 4.124, 7.723], [11.546, 5.582, 11.306], [10.242, 9.557, 3.552], [8.786, 12.94, 9.769], [7.808, 4.383, 1.419], [11.523, 2.16, 3.116], [11.674, 12.787, 6.823], [6.477, 8.984, 4.639], [6.963, 10.89, 4.179]], "Si": [[9.383, 7.925, 5.95], [2.834, 10.075, 4.492], [11.032, 8.57, 11.937], [2.865, 1.242, 4.629], [2.289, 7.585, 11.813], [10.914, 12.755, 8.11], [5.692, 2.456, 13.074], [1.068, 3.977, 10.575], [6.287, 1.82, 9.155], [7.071, 8.286, 5.807], [4.702, 10.098, 10.808], [0.891, 8.53, 3.608], [9.05, 7.228, 8.22], [7.609, 3.715, 0.124], [7.33, 12.816, 9.469], [12.108, 9.203, 7.928], [9.72, 4.313, 4.707], [6.521, 4.975, 11.625], [10.34, 10.584, 8.611], [0.937, 9.953, 9.028], [2.416, 8.653, 7.682], [4.416, 4.663, 9.337], [4.493, 8.875, 8.741], [12.671, 6.349, 3.527], [8.508, 7.967, 1.69], [10.44, 3.065, 11.04], [1.435, 6.212, 0.498], [5.804, 3.199, 5.171], [8.366, 11.196, 12.357], [3.001, 12.175, 5.606], [1.532, 6.371, 7.758], [7.171, 5.82, 8.064], [4.39, 5.036, 5.599], [6.405, 7.262, 11.224], [6.249, 1.627, 6.838], [12.327, 2.736, 9.754], [10.112, 2.574, 3.216], [4.537, 8.26, 12.287], [10.975, 6.245, 5.143], [10.276, 7.068, 0.437], [9.498, 9.898, 10.734], [6.417, 6.105, 5.892], [6.518, 11.228, 2.801], [4.938, 12.72, 6.897], [1.594, 12.073, 11.54], [11.905, 3.523, 7.561], [12.34, 5.783, 7.102], [8.558, 1.297, 6.42], [1.253, 9.701, 11.377], [12.228, 5.998, 1.265], [0.415, 10.235, 1.875], [4.246, 3.933, 11.6], [4.304, 2.856, 1.781], [2.477, 11.508, 1.866], [12.502, 10.19, 12.723], [8.251, 10.296, 1.451], [5.331, 6.78, 9.233], [2.525, 7.114, 2.416], [11.293, 7.102, 8.621], [2.275, 2.125, 0.947], [1.338, 12.316, 9.192], [2.998, 5.222, 3.733], [2.099, 4.046, 12.675], [1.247, 2.093, 3.024], [3.061, 4.543, 7.421], [12.097, 6.849, 10.726], [9.708, 3.297, 6.794], [5.025, 0.338, 12.272], [12.391, 0.345, 9.788], [7.866, 8.553, 9.761], [1.226, 6.304, 10.116], [6.71, 4.054, 9.48], [2.34, 2.397, 6.673], [0.835, 4.265, 4.02], [12.386, 12.468, 11.99], [7.456, 4.691, 4.415], [2.903, 13.055, 0.103], [4.959, 1.698, 3.65], [6.817, 0.446, 2.943], [4.336, 10.279, 2.695], [4.429, 8.238, 1.595], [0.23, 2.835, 5.87], [6.872, 11.593, 7.5], [6.579, 9.345, 7.872], [4.368, 1.725, 10.508], [12.694, 9.493, 5.602], [8.846, 0.806, 4.129], [10.476, 9.743, 5.01], [6.358, 11.725, 11.304]]}}, "structure_relaxed_by_dft": {"cubic_cell_side_angstrom": 13.083, "positions_angstrom": {"H": [[7.831, 11.784, 6.386], [2.012, 12.336, 6.497], [9.588, 10.991, 1.979], [8.95, 12.562, 12.458], [9.549, 1.873, 10.823], [9.659, 12.63, 3.929], [2.45, 9.272, 6.327], [0.332, 10.793, 5.62], [11.899, 4.446, 0.936], [8.852, 2.892, 12.781], [8.446, 7.647, 3.142], [10.867, 3.17, 12.407], [5.558, 7.37, 2.173], [3.578, 4.475, 2.835], [11.901, 0.202, 0.169], [9.158, 10.326, 7.711], [12.808, 1.538, 5.225], [0.202, 1.197, 2.939], [3.094, 1.661, 10.153], [9.629, 4.274, 10.611], [7.319, 1.048, 1.535], [9.453, 0.277, 7.465], [12.646, 11.202, 2.548], [3.509, 10.966, 10.758], [2.126, 3.392, 9.683], [10.032, 11.102, 5.478], [2.137, 11.888, 3.126], [2.475, 1.473, 7.702], [7.335, 7.422, 1.016], [9.763, 2.992, 1.942], [9.45, 5.895, 12.796], [4.236, 12.893, 8.252], [7.148, 5.082, 3.023], [8.924, 4.014, 7.917], [11.542, 5.532, 11.366], [10.239, 9.623, 3.575], [8.787, 12.85, 9.752], [7.638, 3.985, 1.467], [11.589, 2.185, 3.267], [11.716, 12.877, 6.892], [6.457, 9.053, 4.633], [6.926, 10.926, 4.084]], "Si": [[9.373, 7.972, 5.963], [2.808, 10.56, 4.113], [10.955, 8.49, 11.908], [3.001, 1.489, 4.514], [2.249, 7.527, 11.855], [10.997, 12.745, 8.198], [5.688, 2.174, 13.001], [1.097, 3.983, 10.592], [6.33, 1.828, 9.166], [7.063, 8.347, 5.793], [4.653, 10.005, 10.791], [0.658, 8.371, 3.505], [9.052, 7.218, 8.207], [7.57, 3.516, 0.064], [7.32, 12.793, 9.459], [12.133, 9.166, 7.943], [9.703, 4.29, 4.85], [6.565, 4.935, 11.637], [10.345, 10.563, 8.592], [0.91, 10.014, 9.099], [2.351, 8.697, 7.724], [4.418, 4.616, 9.384], [4.471, 8.818, 8.724], [12.486, 6.272, 3.461], [8.52, 8.016, 1.697], [10.42, 3.072, 10.993], [1.416, 6.183, 0.574], [5.826, 3.245, 5.149], [8.367, 11.189, 12.308], [3.111, 12.444, 5.472], [1.515, 6.41, 7.785], [7.173, 5.82, 8.03], [4.4, 5.076, 5.674], [6.408, 7.222, 11.235], [6.249, 1.655, 6.837], [12.363, 2.734, 9.795], [10.168, 2.597, 3.316], [4.513, 8.193, 12.316], [10.917, 6.239, 5.191], [10.195, 6.995, 0.418], [9.485, 9.87, 10.705], [6.414, 6.166, 5.87], [6.591, 11.317, 2.682], [4.922, 12.791, 6.913], [1.535, 12.029, 11.564], [11.954, 3.469, 7.592], [12.348, 5.75, 7.106], [8.59, 1.256, 6.449], [1.234, 9.652, 11.419], [12.155, 5.897, 1.196], [0.313, 10.131, 1.806], [4.307, 4.053, 11.68], [4.45, 3.27, 1.534], [2.446, 11.278, 1.667], [12.421, 10.099, 12.687], [8.357, 10.353, 1.421], [5.339, 6.735, 9.238], [2.464, 7.148, 2.522], [11.288, 7.058, 8.63], [2.451, 2.195, 0.974], [1.384, 12.394, 9.178], [2.882, 5.303, 3.916], [2.131, 4.056, 12.702], [1.3, 2.205, 2.975], [3.066, 4.607, 7.481], [12.066, 6.79, 10.745], [9.727, 3.247, 6.921], [4.985, 0.118, 12.286], [12.396, 0.342, 9.929], [7.847, 8.528, 9.745], [1.185, 6.292, 10.134], [6.735, 4.067, 9.467], [2.398, 2.501, 6.613], [0.737, 4.289, 4.062], [12.327, 12.426, 12.098], [7.481, 4.73, 4.434], [2.828, 13.071, 0.134], [5.044, 1.95, 3.405], [6.865, 0.546, 2.88], [4.449, 10.326, 2.482], [4.416, 8.167, 1.638], [0.231, 2.791, 5.866], [6.825, 11.604, 7.481], [6.55, 9.361, 7.87], [4.503, 1.733, 10.65], [12.76, 9.446, 5.575], [8.877, 0.801, 4.135], [10.525, 9.768, 5.034], [6.333, 11.605, 11.24]]}}, "notes_on_the_results": {"known_limit": "A later test found that the cells of amorphous Si₆₈H₃₂ at 1.885 g/cm³ (a packing of 87) have partly unmixed. On average, Si is 88% of the atoms in a cell's richer half and 51% in the other, where a random mix would give about 75% and 61%. The means over the cells may therefore depend on their size, and needn't be a uniform film's. "}, "run_times": ["melt and quenches on learned NEPs in LAMMPS, and an anneal on PET-MAD-S 1.6, 6 runs (131 to 132 atoms): 3,021 to 3,714 s each on 4 vCPUs (Intel Xeon).", "r²SCAN+rVV10 relaxation in VASP, 6 runs (131 to 132 atoms): 345 to 877 s each on 16 vCPUs (AMD EPYC, Intel Xeon).", "r²SCAN response to a field in VASP, with no result, 3 runs: 47 to 68 s each on 16 vCPUs (AMD EPYC, Intel Xeon).", "r²SCAN+rVV10 elastic constants in VASP, 5 runs (131 atoms): 547 to 1,745 s each on 16 vCPUs (AMD EPYC, Intel Xeon).", "HSE06 levels in VASP, 4 runs (131 atoms): 91 to 720 s each on 16 vCPUs (AMD EPYC).", "r²SCAN optical spectrum in VASP, 4 runs (131 atoms): 366 to 469 s each on 16 vCPUs (AMD EPYC, Intel Xeon).", "r²SCAN response to a field in VASP (131 atoms): 1,344 s on 16 vCPUs (AMD EPYC).", "r²SCAN response to a field in VASP (again, by damped steps, as the Born charges had missed their sum rule) (131 atoms): 1,950 s on 16 vCPUs (Intel Xeon).", "r²SCAN+rVV10 force constants in VASP (131 atoms): 376 s on 16 vCPUs (Intel Xeon).", "r²SCAN+rVV10 elastic constants in VASP, with no result: 596 s on 16 vCPUs (Intel Xeon)."]}